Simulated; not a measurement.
{"formula": "Li2Mn(SO4)2·2H2O", "space_group": "P2_1/c", "property": "refractive index and optical absorption", "method": {"name": "r²SCAN+U+rVV10 by independent particles, moved to HSE06's gap, without excitons, local fields, phonons or spin–orbit coupling", "program": "dft", "known_error": "We have no test on magnets, and in our tests on 54 other crystals with direct gaps over 1.2 eV, it missed the refractive index measured below the gap by 3% on average."}, "notes": ["In a magnet one shift for all transitions is crude, and those within an ion's own shell, which colour many such crystals, are missing. Local fields would lower the index and the absorption most for light polarised perpendicular to its layers. In our tests on four layered semiconductors, that index less the one within the layers was 0.2 to 0.6 too high, so a large birefringence may be half the real one, and a small one many times too small or of the wrong sign.", "The onsets share the error of HSE06's gap. We have no test on such salts of divalent manganese, and in our tests on ten ionic halides without moments, to which it gave 4 to 6 eV, HSE06 was 1.1 to 2.6 eV narrower than the measured band gap.", "The remaining notes are on the crystal's structure and ground state.", "In our tests on oxides of divalent Mn or Ni, the gap in r²SCAN with a U was mostly too narrow, by up to 1.8 eV.", "r²SCAN+U+rVV10 can choose the wrong magnetic order, or give one to a crystal that really has none."], "caution": "Some of these results are doubtful; see the notes after them.", "values": {"refractive_index_at_long_wavelengths": 1.58, "electronic_permittivity": 2.49, "refractive_index_at_589_nm": 1.59, "refractive_index_at_589_nm_by_polarisation": {"at 37° from c": 1.58, "along b": 1.58, "at 45° from a": 1.6}, "birefringence_at_long_wavelengths": 0.02, "birefringence_at_589_nm": 0.02, "abbe_number": 80, "onset_of_direct_absorption_at_1_per_μm_eV": 6.7, "onset_above_band_gap_eV": 0.54, "onset_of_direct_absorption_at_10_per_μm_eV": 8.9, "direct_absorption_at_589_nm_per_μm": 0, "efficiency_of_an_ideal_solar_cell_0.5_μm_thick_by_direct_absorption_percent": 0.0}, "structure": {"cell": {"a": 5.316, "b": 13.074, "c": 5.467, "beta": 97.61}, "sites": [["Li", "4e", 0.3449, 0.1157, 0.6799], ["Mn", "2a", 0, 0, 0], ["H", "4e", 0.1193, 0.2029, 0.9928], ["H", "4e", 0.3529, 0.1518, 0.1497], ["S", "4e", 0.2311, 0.6153, 0.0194], ["O", "4e", -0.0094, 0.672, 0.9958], ["O", "4e", 0.2236, 0.1407, 0.0044], ["O", "4e", 0.2237, 0.5313, 0.2025], ["O", "4e", 0.273, 0.5694, 0.7773], ["O", "4e", 0.4532, 0.6811, 0.0936]], "relaxed_in": "r²SCAN+U+rVV10 (U = 1.7 eV on Mn)", "starting_structure": "a calculated one from the Alexandria database"}, "ground_state": {"method": "r²SCAN+U+rVV10", "program": "dft", "energy_above_hull_meV_per_atom": 9, "magnetic_order": "antiferromagnetic"}, "notes_on_the_results": {"notes": ["Every transition is moved up by 1.22 eV, which makes the least direct gap 6.17 eV, as in HSE06. That is also its band gap, to within 0.02 eV.", "The transition across r²SCAN+U+rVV10's least direct gap is forbidden or nearly so: its Kane energy 2|p|²/m is under 0.01 eV. The first transition at that point whose mean Kane energy is 1 eV or more lies 2.95 eV higher.", "Direct absorption that is under 1 per μm, but can still matter in a thick piece, begins at the least direct gap of 6.17 eV.", "Some polarisation reaches 1 per μm at 6.64 eV, but from 6.94 to 7.31 eV none does, and only at 7.62 eV do they all. The first polarisation lies at 24° from c and the last nearly perpendicular to the bc plane, 63° apart. In between, the strongest absorption falls back to 0.43 per μm, at 6.98 eV.", "Up to 13 eV, the mean ε₂, smoothed by 0.1 eV, has a peak of 3.3 at 11.7 eV.", "A weaker band lies below the main absorption, and the onset at 1 per μm may be either's."]}, "run_times": {"this_property": ["HSE06 single point with band energies (76 atoms, 8 k-points, bands at 4 k-points, spin-polarised): 2.3 min on 32 vCPUs (Intel Xeon).", "r²SCAN+U+rVV10 single point with independent-particle optics (76 atoms, 56 k-points, 397 bands, k·p interpolation between the k-points, spin-polarised): 9.3 min on 16 vCPUs (Intel Xeon).", "r²SCAN+U+rVV10 single point with independent-particle optics (76 atoms, 56 k-points, 1 k-point for the optics, 143 empty bands, spin-polarised): 3.7 min on 16 vCPUs (Intel Xeon).", "Together these used 4.7 vCPU-hours."]}}